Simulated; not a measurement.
{"formula": "Bi2Ga2Cr2O9", "space_group": "Pbam", "property": "altermagnetism and spin splitting", "method": {"name": "r²SCAN+U (U = 1 eV on Cr)", "program": "dft", "known_error": "Its classing of a given order agreed with a second analysis for all 137 antiferromagnets in our tests, so it is as sure as the calculated order and structure."}, "notes": ["In the calculated order, spins are opposed in all of the Cr–Cr pairs at 2.87 Å and in none at 3.04 Å. The real crystal's pattern can be another.", "The values leave out spin–orbit coupling.", "The remaining notes are on the crystal's structure and ground state.", "In our tests on oxides, the gap in r²SCAN with a U missed measured ones by 0.5 eV on average, and was about as often too wide as too narrow.", "With spin–orbit coupling a gap in r²SCAN+U is usually too narrow, so it needn't be nearer the real one than the gap without.", "r²SCAN+U can choose the wrong magnetic order, or give one to a crystal that really has none."], "caution": "The crystal's structure or ground state is in some doubt; see the notes after the results.", "structure": {"cell": {"a": 7.99, "b": 8.295, "c": 5.909}, "sites": [["Bi", "4g", 0.1746, 0.3301, 0], ["Ga", "4h", 0.1485, 0.6637, 0.5], ["Cr", "4e", 0, 0, 0.2574], ["O", "2d", 0, 0.5, 0.5], ["O", "4g", 0.1468, 0.0708, 0], ["O", "4h", 0.1339, 0.0935, 0.5], ["O", "8i", 0.1302, 0.7935, 0.2435]], "relaxed_in": "r²SCAN+U (U = 1 eV on Cr)", "starting_structure": "a guess, made by putting other elements into another crystal's structure, and relaxing or resizing it with learned potentials"}, "values": {"is_altermagnet": false, "largest_spin_moment_within_a_sphere_μB": 2.39, "best_other_order_less_best_altermagnet_meV_per_magnetic_atom": -11}, "ground_state": {"method": "r²SCAN+U", "program": "dft", "energy_above_hull_meV_per_atom": 0, "magnetic_order": "antiferromagnetic"}, "notes_on_the_results": {"notes": ["It isn't an altermagnet, since a translation takes one spin's atoms to the other's, which makes the two spins' bands the same at every k-point. Of the orders that were searched, the best altermagnet lies 11 meV per Cr higher. That compares the best order of each sort on the structure and k-points of the search's rougher runs, and so leaves out what each gains by relaxing.", "The remaining notes are on the crystal's structure and ground state.", "In rougher runs, whose k-points may differ, another magnetic order lies only 2.1 meV per Cr above the one that is given, and has a gap in r²SCAN+U that is about 0.4 eV wider.", "The ground state's band edges weren't searched for again with spin–orbit coupling, so its gap with that may be too wide."]}}